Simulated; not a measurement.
{"material": "amorphous Hf₅₄La₂₄Al₁₁Ti₁₁ oxide", "nominal_atomic_percent": {"Al": 3.89, "Hf": 19.12, "La": 8.5, "O": 64.6, "Ti": 3.89}, "how_its_cells_were_made": "The learned potential PET-MAD-S 1.6 cooled 6 melts of about 99 atoms (starting temperature 4200 to 4500 K) at 92 to 99 K/ps, with its pressure corrected to DFT's, to 45% of their starting temperature, and then to 300 K in a few ps. VASP, in r²SCAN+rVV10 without spin, then relaxed each glass's atoms and volume at 0 K. Springs kept the hot anions from pairing. So fast a quench leaves more disorder than a real glass has, and the composition may really crystallise or unmix.", "cell": "Number 1 of 6. One cell's values scatter about the glass's.", "atoms_in_the_cell": {"Al": 4, "Hf": 19, "La": 8, "O": 64, "Ti": 4}, "structure": {"method": "A learned potential's quench, last relaxed in r²SCAN+rVV10 by our DFT code.", "cubic_cell_side_angstrom": 10.67, "positions_angstrom": {"Al": [[8.05, 5.1, 8.84], [5.47, 7.9, 2.64], [10.16, 2.59, 9.01], [10.07, 1.7, 5.05]], "Hf": [[7.95, 0.09, 8.5], [9.53, 7.93, 9.42], [10.51, 9.65, 2.52], [6.02, 7.9, 8.26], [2.31, 7.77, 2.63], [0.62, 5.31, 7.93], [2.01, 1.57, 3.35], [0.39, 4.93, 3.98], [0.9, 10.19, 10.19], [2.01, 1.77, 7.02], [4.24, 10.34, 1.34], [6.11, 5.72, 0.69], [9.03, 6.4, 6.12], [5.88, 1.78, 3.37], [3.57, 10.02, 4.98], [3.41, 6.84, 5.71], [7.47, 9.78, 0.91], [4.0, 0.06, 8.87], [7.9, 3.08, 6.63]], "La": [[2.99, 7.14, 9.98], [2.23, 2.96, 10.38], [0.36, 9.45, 6.38], [4.55, 4.22, 7.13], [3.74, 4.33, 2.85], [7.65, 9.66, 4.61], [9.49, 2.36, 1.64], [6.15, 2.52, 10.23]], "O": [[6.87, 7.64, 1.24], [3.87, 2.14, 3.81], [6.09, 3.7, 3.28], [10.28, 3.67, 10.48], [9.52, 6.34, 3.99], [2.15, 5.99, 4.06], [4.63, 4.29, 0.45], [7.79, 0.89, 6.45], [2.63, 8.64, 6.08], [2.82, 3.23, 6.08], [0.95, 3.22, 8.19], [8.59, 2.12, 8.43], [5.02, 1.58, 1.57], [8.61, 8.93, 2.6], [0.54, 0.81, 2.06], [5.45, 10.3, 10.44], [3.99, 0.38, 6.77], [9.76, 5.87, 9.54], [1.58, 5.26, 9.81], [9.72, 9.81, 8.39], [8.97, 8.33, 5.8], [3.59, 2.27, 8.66], [6.81, 7.35, 3.89], [2.03, 3.05, 1.98], [6.69, 4.06, 8.11], [7.54, 5.4, 2.35], [8.76, 2.83, 4.86], [5.92, 9.66, 2.42], [9.89, 0.08, 4.31], [5.06, 6.16, 2.43], [4.15, 8.77, 8.69], [1.91, 10.66, 8.32], [6.55, 9.59, 7.22], [5.91, 1.1, 8.39], [3.03, 10.41, 3.03], [7.62, 1.04, 2.53], [9.69, 9.65, 0.47], [2.84, 0.31, 10.65], [1.94, 0.55, 5.22], [4.71, 5.33, 4.9], [0.89, 8.54, 3.8], [7.61, 8.91, 9.63], [0.87, 8.24, 9.55], [10.27, 4.59, 2.13], [3.97, 8.25, 1.38], [7.83, 0.82, 10.48], [7.49, 4.56, 10.47], [0.01, 1.38, 6.65], [1.7, 6.26, 1.45], [7.45, 5.1, 5.57], [0.11, 5.23, 5.88], [9.21, 4.49, 7.59], [10.42, 7.16, 7.52], [0.54, 2.8, 4.15], [5.38, 6.62, 9.73], [2.51, 5.91, 7.3], [7.82, 6.76, 8.08], [4.06, 8.12, 4.01], [1.43, 9.05, 1.3], [0.18, 1.36, 10.06], [5.96, 2.57, 5.9], [5.06, 6.94, 6.83], [5.53, 0.13, 4.76], [9.63, 6.99, 0.99]], "Ti": [[0.07, 5.46, 0.53], [8.47, 6.93, 2.46], [6.42, 5.44, 4.08], [5.86, 0.84, 6.54]]}}, "density": {"method": "The volume that VASP's r²SCAN+rVV10 gave after the learned potential's quench.", "known_error": "It was 4% from the measured density (root mean square) in 45 oxide glasses and dense films.", "g_per_cm3": 7.96}, "thermal_conductivity": {"method": "Calculated by the harmonic theory of Allen and Feldman, in r²SCAN+rVV10 without spin, by our plane-wave PAW DFT code. That relaxed the cell's atoms again at its volume, to 0.003 eV/Å, and found its force constants by perturbation theory, at 500 eV and Γ. They were interpolated to 4×4×4 wavevectors, with the long-ranged forces of the Born charges. A mode's diffusivity sums its couplings to the others by the heat flux, and we gave that sum's delta function a Gaussian's standard deviation of 1.1 meV, which is four spacings of the lower half of the modes. The modes have Bose–Einstein statistics, and the structure is frozen at every temperature. Anharmonicity, the long free paths of sound waves, any electrons' heat and a film's interfaces are left out.", "known_error": "It usually reads low, and it failed its check on films. For about 55 bulk oxide glasses at room temperature, it gave a median 0.8 of the measured value, and 0.65 to 1.1 for eight in ten. About a quarter of those were measured as diffusivities, which we multiplied by our own heat capacities. For 19 oxide and nitride films the median was 0.8 too, but that range was 0.5 to 1.6, and it predicted the changes between one laboratory's films no better than assuming none. In–Zn and In–Ga–Zn oxides read 0.45 to 0.75, and no oxide of Hf or Zr could be checked. Other temperatures are nearly unchecked, and the cold values can be much lower still, as Si₃N₄'s was at 100 K.", "at_300_k_w_per_m_k": 0.857, "along_x_y_and_z_at_300_k_w_per_m_k": [0.863, 0.841, 0.866], "by_temperature_w_per_m_k": {"100 K": 0.402, "150 K": 0.569, "200 K": 0.698, "250 K": 0.791, "300 K": 0.857, "400 K": 0.939, "500 K": 0.984, "600 K": 1.01}}, "dielectric_response": {"method": "Perturbation theory in r²SCAN+rVV10 by our DFT code, on a shifted 2×2×2 mesh, with the ions' part from the harmonic modes at Γ. One soft mode can dominate that part in a cell.", "known_error": "These weren't themselves checked against measurements. In 356 oxide cells both constants were a median 2% above those of a method in VASP, whose static constant erred by about 25% against measured oxides. That one was 1.6 to 1.8 times too high for five of nine films with much La or Zr, and only 0.4 to 0.6 of the four highest measured constants, those of Nb₂O₅, SrTa₂O₆, LaLuO₃ and a bismuth borate.", "electronic_dielectric_constant": 4.53, "static_dielectric_constant": 27.6, "mean_born_charges_e": {"Al": 3.07, "Hf": 4.99, "La": 4.28, "O": -2.51, "Ti": 4.86}}, "run_times": ["r²SCAN+rVV10 relaxation, perturbation theory with a field and Allen–Feldman sums in our DFT code (99 atoms): 672 s on 16 vCPUs (AMD EPYC)."]}